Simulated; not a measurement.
{"material": "amorphous Ti₀.₇Mg₀.₃O₁.₇ on 4H-SiC", "family": "amorphous insulators on GaN and silicon carbide", "design": {"channel": "4H-SiC", "host": "Ti", "guest": "Mg", "share": 0.3, "nitrogen": 0}, "what": "one periodic stack of amorphous Ti₀.₇Mg₀.₃O₁.₇ and 4H-SiC(0001), with two interfaces", "formula": "Mg11Ti26C120H24O75Si120", "method": "Quenched from the melt with the learned potential PET-MAD, and partly relaxed in r²SCAN with the channel's inner planes held. The barriers use this stack's line-up, HSE06 edges for the channel, and dielectric-dependent PBE0 edges for the vibrating glass. The channel is two mirrored halves, whose backs are capped with hydrogen and face each other across a gap.", "check_against_measurements": {"summary": "Barriers for holes were compared with 18 photoemission values from three groups, mostly of simple oxides on GaN. A change of insulator within one group's values was 0.63 eV off, against 1.03 eV for predicting no change, but among the metal oxides alone it was hardly better than predicting no change. Barriers for electrons failed the same check (1.6 eV off, no better than no change), and oxynitrides, the interface's own dipole and the other properties are unchecked.", "properties": {"barrier for holes": {"bar": "missed, with an error in a change of 0.63 eV, where 0.5 was allowed and predicting no change gives 1.03", "least_change_taken_as_resolved": "0.65 eV"}}, "failed": {"barrier for electrons": "an error in a change of 1.63 eV, against a bar of 0.50 and 1.60 for predicting no change"}}, "known_limit": "Against 12 measured cases on GaN and SiC, ten of this method's conduction edges were within about 0.8 eV, as often high as low. MgO's was about 3 eV too low, and that of an oxide of Al and Ti 1.5 eV too high. So a change in the barrier for electrons between insulators was no better than predicting none.", "caveats": ["By our own rule, a cell is partly crystallised if its cations' strongest Bragg peak is over half a perfect crystal's. Glassy ones have 0.15 to 0.4 of it, and some lie between.", "The hybrid's gaps of these glasses can miss those of real films by about 2 eV either way. Silica's is 9.9 eV against a measured 8.9 (Afanas'ev and Stesmans, 2000), and MgO's barriers on GaN are 2.3 eV for holes and 0.1 for electrons, against a measured 1.2 and 2.8 (Supardan and colleagues, 2019)."], "quench_ps": 14.4, "partly_crystallised": false, "strongest_bragg_peak_of_the_cations": 0.343, "barriers_ev": {"electrons": -0.273, "holes": 2.124}, "r2scan_gap_at_one_k_point_ev": 1.582, "largest_force_left_ev_angstrom": 0.071, "structure_from_learned_potential": {"lattice_angstrom": [[9.228, 5.328, 0.0], [-9.228, 5.328, 0.0], [0.0, 0.0, 42.881]], "sites_fractional": [["Si", 0.9995, 0.5048, 0.6384], ["Si", 0.1646, 0.8346, 0.6381], ["Si", 0.9938, 0.9989, 0.6399], ["Si", 0.1684, 0.3401, 0.6398], ["Si", 0.3336, 0.668, 0.6386], ["Si", 0.3362, 0.169, 0.6404], ["Si", 0.4968, 0.4962, 0.6407], ["Si", 0.6649, 0.8346, 0.6385], ["Si", 0.5005, 0.9999, 0.638], ["Si", 0.6687, 0.3335, 0.6396], ["Si", 0.8335, 0.6685, 0.6384], ["Si", 0.8357, 0.1722, 0.6402], ["C", 0.1673, 0.6686, 0.624], ["C", 0.3332, 0.0014, 0.6248], ["C", 0.1659, 0.1685, 0.6265], ["C", 0.3344, 0.502, 0.6244], ["C", 0.499, 0.8333, 0.6238], ["C", 0.5018, 0.3338, 0.6247], ["C", 0.6643, 0.666, 0.6255], ["C", 0.831, 0.0029, 0.6245], ["C", 0.6677, 0.1674, 0.6244], ["C", 0.8321, 0.5011, 0.624], ["C", 0.9989, 0.8361, 0.6238], ["C", 0.0012, 0.3376, 0.6246], ["Si", 0.1667, 0.6667, 0.5802], ["Si", 0.3332, 0.0006, 0.5806], ["Si", 0.1665, 0.167, 0.5814], ["Si", 0.3335, 0.5001, 0.5805], ["Si", 0.4998, 0.8332, 0.5801], ["Si", 0.5004, 0.3335, 0.5808], ["Si", 0.6659, 0.6661, 0.5809], ["Si", 0.8329, 0.0008, 0.5806], ["Si", 0.6671, 0.1668, 0.5805], ["Si", 0.8328, 0.4999, 0.5803], ["Si", 0.9998, 0.8341, 0.5802], ["Si", 0.0002, 0.334, 0.5806], ["C", 0.1667, 0.5, 0.5658], ["C", 0.3333, 0.8333, 0.5658], ["C", 0.1667, 1.0, 0.5658], ["C", 0.3333, 0.3333, 0.5658], ["C", 0.5, 0.6667, 0.5658], ["C", 0.5, 0.1667, 0.5658], ["C", 0.6667, 0.5, 0.5658], ["C", 0.8333, 0.8333, 0.5658], ["C", 0.6667, 1.0, 0.5658], ["C", 0.8333, 0.3333, 0.5658], ["C", 0.0, 0.6667, 0.5658], ["C", 0.0, 0.1667, 0.5658], ["Si", 0.1667, 0.5, 0.5216], ["Si", 0.3333, 0.8333, 0.5216], ["Si", 0.1667, 1.0, 0.5216], ["Si", 0.3333, 0.3333, 0.5216], ["Si", 0.5, 0.6667, 0.5216], ["Si", 0.5, 0.1667, 0.5216], ["Si", 0.6667, 0.5, 0.5216], ["Si", 0.8333, 0.8333, 0.5216], ["Si", 0.6667, 1.0, 0.5216], ["Si", 0.8333, 0.3333, 0.5216], ["Si", 0.0, 0.6667, 0.5216], ["Si", 0.0, 0.1667, 0.5216], ["C", 0.1667, 0.6667, 0.5069], ["C", 0.3333, 0.0, 0.5069], ["C", 0.1667, 0.1667, 0.5069], ["C", 0.3333, 0.5, 0.5069], ["C", 0.5, 0.8333, 0.5069], ["C", 0.5, 0.3333, 0.5069], ["C", 0.6667, 0.6667, 0.5069], ["C", 0.8333, 0.0, 0.5069], ["C", 0.6667, 0.1667, 0.5069], ["C", 0.8333, 0.5, 0.5069], ["C", 0.0, 0.8333, 0.5069], ["C", 0.0, 0.3333, 0.5069], ["Si", 0.1667, 0.6667, 0.4629], ["Si", 0.3333, 0.0, 0.4629], ["Si", 0.1667, 0.1667, 0.4629], ["Si", 0.3333, 0.5, 0.4629], ["Si", 0.5, 0.8333, 0.4629], ["Si", 0.5, 0.3333, 0.4629], ["Si", 0.6667, 0.6667, 0.4629], ["Si", 0.8333, 0.0, 0.4629], ["Si", 0.6667, 0.1667, 0.4629], ["Si", 0.8333, 0.5, 0.4629], ["Si", 0.0, 0.8333, 0.4629], ["Si", 0.0, 0.3333, 0.4629], ["C", 1.0, 0.5, 0.4484], ["C", 0.1667, 0.8333, 0.4484], ["C", 0.0, 0.0, 0.4484], ["C", 0.1667, 0.3333, 0.4484], ["C", 0.3333, 0.6667, 0.4484], ["C", 0.3333, 0.1667, 0.4484], ["C", 0.5, 0.5, 0.4484], ["C", 0.6667, 0.8333, 0.4484], ["C", 0.5, 1.0, 0.4484], ["C", 0.6667, 0.3333, 0.4484], ["C", 0.8333, 0.6667, 0.4484], ["C", 0.8333, 0.1667, 0.4484], ["Si", 1.0, 0.5, 0.4042], ["Si", 0.1667, 0.8333, 0.4042], ["Si", 0.0, 0.0, 0.4042], ["Si", 0.1667, 0.3333, 0.4042], ["Si", 0.3333, 0.6667, 0.4042], ["Si", 0.3333, 0.1667, 0.4042], ["Si", 0.5, 0.5, 0.4042], ["Si", 0.6667, 0.8333, 0.4042], ["Si", 0.5, 1.0, 0.4042], ["Si", 0.6667, 0.3333, 0.4042], ["Si", 0.8333, 0.6667, 0.4042], ["Si", 0.8333, 0.1667, 0.4042], ["C", 0.1667, 0.6667, 0.3895], ["C", 0.3333, 0.0, 0.3895], ["C", 0.1667, 0.1667, 0.3895], ["C", 0.3333, 0.5, 0.3895], ["C", 0.5, 0.8333, 0.3895], ["C", 0.5, 0.3333, 0.3895], ["C", 0.6667, 0.6667, 0.3895], ["C", 0.8333, 0.0, 0.3895], ["C", 0.6667, 0.1667, 0.3895], ["C", 0.8333, 0.5, 0.3895], ["C", 0.0, 0.8333, 0.3895], ["C", 0.0, 0.3333, 0.3895], ["H", 0.1667, 0.6667, 0.3645], ["H", 0.3333, 0.0, 0.3645], ["H", 0.1667, 0.1667, 0.3645], ["H", 0.3333, 0.5, 0.3645], ["H", 0.5, 0.8333, 0.3645], ["H", 0.5, 0.3333, 0.3645], ["H", 0.6667, 0.6667, 0.3645], ["H", 0.8333, 0.0, 0.3645], ["H", 0.6667, 0.1667, 0.3645], ["H", 0.8333, 0.5, 0.3645], ["H", 0.0, 0.8333, 0.3645], ["H", 0.0, 0.3333, 0.3645], ["Si", 0.9994, 0.503, 0.9994], ["Si", 0.1702, 0.8387, 0.9997], ["Si", 0.0022, 0.0045, 0.9998], ["Si", 0.1696, 0.337, 0.9998], ["Si", 0.3352, 0.6736, 0.9989], ["Si", 0.3341, 0.1712, 0.9997], ["Si", 0.5006, 0.503, 0.9999], ["Si", 0.6683, 0.8371, 0.9993], ["Si", 0.5016, 0.0032, 0.0001], ["Si", 0.6678, 0.3348, 0.9986], ["Si", 0.8308, 0.666, 0.9977], ["Si", 0.834, 0.1685, 0.0004], ["C", 0.1675, 0.6701, 0.0138], ["C", 0.3357, 0.0045, 0.0144], ["C", 0.1673, 0.1694, 0.015], ["C", 0.3343, 0.5053, 0.014], ["C", 0.5015, 0.8368, 0.0146], ["C", 0.5007, 0.3362, 0.0143], ["C", 0.6672, 0.6694, 0.0141], ["C", 0.8351, 0.0023, 0.0146], ["C", 0.6676, 0.1681, 0.0145], ["C", 0.834, 0.5027, 0.0141], ["C", 0.0002, 0.8349, 0.013], ["C", 0.0012, 0.3363, 0.0138], ["Si", 0.1667, 0.6672, 0.0583], ["Si", 0.3339, 0.0009, 0.0586], ["Si", 0.1667, 0.1671, 0.0587], ["Si", 0.3336, 0.5012, 0.0584], ["Si", 0.5003, 0.8338, 0.0586], ["Si", 0.5002, 0.3339, 0.0583], ["Si", 0.6668, 0.6669, 0.0583], ["Si", 0.8336, 0.0002, 0.0586], ["Si", 0.6667, 0.1668, 0.0586], ["Si", 0.8333, 0.5007, 0.0582], ["Si", 0.9998, 0.8332, 0.058], ["Si", 0.0001, 0.3338, 0.0584], ["C", 0.1667, 0.5, 0.0733], ["C", 0.3333, 0.8333, 0.0733], ["C", 0.1667, 1.0, 0.0733], ["C", 0.3333, 0.3333, 0.0733], ["C", 0.5, 0.6667, 0.0733], ["C", 0.5, 0.1667, 0.0733], ["C", 0.6667, 0.5, 0.0733], ["C", 0.8333, 0.8333, 0.0733], ["C", 0.6667, 1.0, 0.0733], ["C", 0.8333, 0.3333, 0.0733], ["C", 0.0, 0.6667, 0.0733], ["C", 0.0, 0.1667, 0.0733], ["Si", 0.1667, 0.5, 0.1174], ["Si", 0.3333, 0.8333, 0.1174], ["Si", 0.1667, 1.0, 0.1174], ["Si", 0.3333, 0.3333, 0.1174], ["Si", 0.5, 0.6667, 0.1174], ["Si", 0.5, 0.1667, 0.1174], ["Si", 0.6667, 0.5, 0.1174], ["Si", 0.8333, 0.8333, 0.1174], ["Si", 0.6667, 1.0, 0.1174], ["Si", 0.8333, 0.3333, 0.1174], ["Si", 0.0, 0.6667, 0.1174], ["Si", 0.0, 0.1667, 0.1174], ["C", 0.1667, 0.6667, 0.1321], ["C", 0.3333, 0.0, 0.1321], ["C", 0.1667, 0.1667, 0.1321], ["C", 0.3333, 0.5, 0.1321], ["C", 0.5, 0.8333, 0.1321], ["C", 0.5, 0.3333, 0.1321], ["C", 0.6667, 0.6667, 0.1321], ["C", 0.8333, 0.0, 0.1321], ["C", 0.6667, 0.1667, 0.1321], ["C", 0.8333, 0.5, 0.1321], ["C", 0.0, 0.8333, 0.1321], ["C", 0.0, 0.3333, 0.1321], ["Si", 0.1667, 0.6667, 0.1762], ["Si", 0.3333, 0.0, 0.1762], ["Si", 0.1667, 0.1667, 0.1762], ["Si", 0.3333, 0.5, 0.1762], ["Si", 0.5, 0.8333, 0.1762], ["Si", 0.5, 0.3333, 0.1762], ["Si", 0.6667, 0.6667, 0.1762], ["Si", 0.8333, 0.0, 0.1762], ["Si", 0.6667, 0.1667, 0.1762], ["Si", 0.8333, 0.5, 0.1762], ["Si", 0.0, 0.8333, 0.1762], ["Si", 0.0, 0.3333, 0.1762], ["C", 1.0, 0.5, 0.1907], ["C", 0.1667, 0.8333, 0.1907], ["C", 0.0, 0.0, 0.1907], ["C", 0.1667, 0.3333, 0.1907], ["C", 0.3333, 0.6667, 0.1907], ["C", 0.3333, 0.1667, 0.1907], ["C", 0.5, 0.5, 0.1907], ["C", 0.6667, 0.8333, 0.1907], ["C", 0.5, 1.0, 0.1907], ["C", 0.6667, 0.3333, 0.1907], ["C", 0.8333, 0.6667, 0.1907], ["C", 0.8333, 0.1667, 0.1907], ["Si", 1.0, 0.5, 0.2349], ["Si", 0.1667, 0.8333, 0.2349], ["Si", 0.0, 0.0, 0.2349], ["Si", 0.1667, 0.3333, 0.2349], ["Si", 0.3333, 0.6667, 0.2349], ["Si", 0.3333, 0.1667, 0.2349], ["Si", 0.5, 0.5, 0.2349], ["Si", 0.6667, 0.8333, 0.2349], ["Si", 0.5, 1.0, 0.2349], ["Si", 0.6667, 0.3333, 0.2349], ["Si", 0.8333, 0.6667, 0.2349], ["Si", 0.8333, 0.1667, 0.2349], ["C", 0.1667, 0.6667, 0.2496], ["C", 0.3333, 0.0, 0.2496], ["C", 0.1667, 0.1667, 0.2496], ["C", 0.3333, 0.5, 0.2496], ["C", 0.5, 0.8333, 0.2496], ["C", 0.5, 0.3333, 0.2496], ["C", 0.6667, 0.6667, 0.2496], ["C", 0.8333, 0.0, 0.2496], ["C", 0.6667, 0.1667, 0.2496], ["C", 0.8333, 0.5, 0.2496], ["C", 0.0, 0.8333, 0.2496], ["C", 0.0, 0.3333, 0.2496], ["H", 0.1667, 0.6667, 0.2745], ["H", 0.3333, 0.0, 0.2745], ["H", 0.1667, 0.1667, 0.2745], ["H", 0.3333, 0.5, 0.2745], ["H", 0.5, 0.8333, 0.2745], ["H", 0.5, 0.3333, 0.2745], ["H", 0.6667, 0.6667, 0.2745], ["H", 0.8333, 0.0, 0.2745], ["H", 0.6667, 0.1667, 0.2745], ["H", 0.8333, 0.5, 0.2745], ["H", 0.0, 0.8333, 0.2745], ["H", 0.0, 0.3333, 0.2745], ["O", 0.2525, 0.5387, 0.8384], ["O", 0.9965, 0.2075, 0.8534], ["Mg", 0.7003, 0.4789, 0.9327], ["Ti", 0.3663, 0.3267, 0.7092], ["O", 0.1424, 0.2772, 0.8015], ["Mg", 0.4988, 0.6742, 0.9361], ["O", 0.3208, 0.1726, 0.9616], ["Ti", 0.6594, 0.0536, 0.7646], ["O", 0.8563, 0.5165, 0.7286], ["O", 0.8287, 0.1289, 0.7853], ["O", 0.0282, 0.4295, 0.7955], ["Ti", 0.0036, 0.6908, 0.7015], ["O", 0.3031, 0.4458, 0.7317], ["O", 0.9939, 0.5173, 0.6766], ["O", 0.6643, 0.9082, 0.7315], ["O", 0.1811, 0.1875, 0.9134], ["O", 0.1734, 0.356, 0.6782], ["O", 0.3548, 0.176, 0.6782], ["O", 0.013, 0.351, 0.9037], ["Ti", 0.2605, 0.4822, 0.7991], ["O", 0.5501, 0.8707, 0.7847], ["O", 0.8178, 0.6618, 0.9597], ["O", 0.505, 0.3604, 0.9087], ["O", 0.3397, 0.6735, 0.6772], ["O", 0.6308, 0.4737, 0.8478], ["Mg", 0.5056, 0.1475, 0.7054], ["O", 0.6713, 0.7318, 0.9057], ["Ti", 0.0882, 1.0, 0.746], ["Ti", 0.9517, 0.2598, 0.8136], ["Ti", 0.0188, 0.5201, 0.9193], ["O", 0.1819, 0.696, 0.908], ["O", 0.9642, 0.6811, 0.7796], ["O", 0.9501, 0.8051, 0.727], ["Mg", 0.0177, 0.1884, 0.7051], ["O", 0.9193, 0.0145, 0.7338], ["O", 0.5738, 0.1249, 0.793], ["O", 0.7358, 0.7511, 0.785], ["Ti", 0.7871, 0.6215, 0.7582], ["Ti", 0.2041, 0.1485, 0.8208], ["O", 0.671, 0.8424, 0.9612], ["O", 0.0206, 0.3815, 0.7249], ["O", 0.1922, 0.8581, 0.9612], ["Ti", 0.4828, 0.3196, 0.8674], ["O", 0.8456, 0.3306, 0.845], ["Mg", 0.1887, 0.3688, 0.8755], ["Mg", 0.8403, 0.8336, 0.9356], ["O", 0.3509, 0.1956, 0.7984], ["O", 0.4778, 0.4719, 0.6782], ["Ti", 0.3284, 0.844, 0.9324], ["Ti", 0.6671, 0.6438, 0.8231], ["Ti", 0.292, 0.8253, 0.7553], ["Ti", 0.653, 0.8594, 0.883], ["Ti", 0.2458, 0.7154, 0.8259], ["O", 0.1496, 0.6667, 0.7285], ["Ti", 0.0418, 0.8236, 0.8126], ["Ti", 0.809, 0.8579, 0.7098], ["Mg", 0.0096, 0.5302, 0.7608], ["O", 0.8335, 0.1612, 0.9616], ["Ti", 0.2177, 0.5247, 0.711], ["O", 0.6184, 0.7512, 0.846], ["Mg", 0.142, 0.8458, 0.8793], ["O", 0.1849, 0.1707, 0.7254], ["O", 0.2579, 0.6453, 0.7837], ["O", 0.8593, 0.7142, 0.834], ["O", 0.1475, 0.8199, 0.676], ["O", 0.8688, 0.5218, 0.9009], ["O", 0.0026, 0.5071, 0.961], ["O", 0.3443, 0.6958, 0.9605], ["O", 0.4629, 0.567, 0.7921], ["O", 0.5024, 0.9989, 0.9609], ["O", 0.7014, 0.1926, 0.9072], ["Mg", 0.0074, 0.1884, 0.9358], ["O", 0.6814, 0.321, 0.6777], ["O", 0.8469, 0.6774, 0.6764], ["O", 0.4005, 0.707, 0.7332], ["O", 0.3374, 0.487, 0.9095], ["O", 0.8536, 0.1957, 0.6784], ["O", 0.2359, 0.8508, 0.797], ["O", 0.308, 0.2924, 0.8539], ["O", 0.4644, 0.9681, 0.7342], ["O", 0.145, 0.9706, 0.8433], ["O", 0.67, 0.3317, 0.9617], ["O", 0.7083, 0.2083, 0.7331], ["Ti", 0.1714, 0.02, 0.9317], ["O", 0.6903, 0.0402, 0.8534], ["Ti", 0.6727, 0.0579, 0.934], ["Ti", 0.5378, 0.0427, 0.8341], ["O", 0.657, 0.8358, 0.6771], ["O", 0.0795, 0.689, 0.8443], ["O", 0.5023, 0.9928, 0.6762], ["O", 0.6751, 0.48, 0.7831], ["O", 0.4834, 0.2924, 0.7319], ["Ti", 0.3424, 0.3544, 0.9332], ["Mg", 0.5303, 0.2777, 0.776], ["Mg", 0.8529, 0.5293, 0.8533], ["O", 0.3925, 0.8626, 0.8465], ["O", 0.5026, 0.1647, 0.8552], ["O", 0.6711, 0.676, 0.7311], ["O", 0.2189, 0.9351, 0.7414], ["O", 0.0629, 0.9876, 0.7894], ["O", 0.305, 0.9788, 0.9098], ["Ti", 0.5062, 0.8502, 0.7046], ["O", 0.9651, 0.9915, 0.6774], ["O", 0.0231, 0.8828, 0.9102], ["O", 0.809, 0.0262, 0.9066], ["Ti", 0.8362, 0.3421, 0.7064], ["Ti", 0.566, 0.7273, 0.7643], ["Ti", 0.8428, 0.2136, 0.8761], ["O", 0.5163, 0.87, 0.9105], ["O", 0.4921, 0.5031, 0.9612], ["O", 0.1757, 0.3344, 0.9618], ["O", 0.0041, 0.0087, 0.9608]]}, "structure_after_r2scan": {"lattice_angstrom": [[9.228, 5.328, 0.0], [-9.228, 5.328, 0.0], [0.0, 0.0, 42.881]], "sites_fractional": [["Si", 0.9987, 0.5018, 0.6383], ["Si", 0.1642, 0.8319, 0.6383], ["Si", 0.9936, 0.996, 0.6401], ["Si", 0.1679, 0.3371, 0.6398], ["Si", 0.3332, 0.6653, 0.6386], ["Si", 0.3356, 0.1659, 0.6404], ["Si", 0.4961, 0.4931, 0.641], ["Si", 0.6646, 0.8315, 0.6385], ["Si", 0.5002, 0.9969, 0.6382], ["Si", 0.6679, 0.3304, 0.6398], ["Si", 0.8328, 0.6664, 0.6387], ["Si", 0.8352, 0.1692, 0.64], ["C", 0.1669, 0.6663, 0.6243], ["C", 0.3328, 0.9987, 0.6251], ["C", 0.1656, 0.1658, 0.6268], ["C", 0.334, 0.4996, 0.6246], ["C", 0.4989, 0.8309, 0.624], ["C", 0.5014, 0.3313, 0.625], ["C", 0.6639, 0.6634, 0.6257], ["C", 0.8308, 0.0003, 0.6248], ["C", 0.6671, 0.1648, 0.6247], ["C", 0.8313, 0.4989, 0.6244], ["C", 0.9987, 0.8336, 0.6241], ["C", 0.0007, 0.3351, 0.6248], ["Si", 0.1667, 0.6663, 0.5802], ["Si", 0.3331, 1.0, 0.5806], ["Si", 0.1664, 0.1664, 0.5814], ["Si", 0.3335, 0.4998, 0.5806], ["Si", 0.4998, 0.8327, 0.5801], ["Si", 0.5005, 0.3331, 0.5809], ["Si", 0.6657, 0.6655, 0.5809], ["Si", 0.8327, 0.0003, 0.5806], ["Si", 0.6669, 0.1663, 0.5806], ["Si", 0.8325, 0.4995, 0.5804], ["Si", 0.9997, 0.8336, 0.5803], ["Si", 0.0001, 0.3336, 0.5806], ["C", 0.1667, 0.5, 0.5658], ["C", 0.3333, 0.8333, 0.5658], ["C", 0.1667, 1.0, 0.5658], ["C", 0.3333, 0.3333, 0.5658], ["C", 0.5, 0.6667, 0.5658], ["C", 0.5, 0.1667, 0.5658], ["C", 0.6667, 0.5, 0.5658], ["C", 0.8333, 0.8333, 0.5658], ["C", 0.6667, 1.0, 0.5658], ["C", 0.8333, 0.3333, 0.5658], ["C", 0.0, 0.6667, 0.5658], ["C", 0.0, 0.1667, 0.5658], ["Si", 0.1667, 0.5, 0.5216], ["Si", 0.3333, 0.8333, 0.5216], ["Si", 0.1667, 1.0, 0.5216], ["Si", 0.3333, 0.3333, 0.5216], ["Si", 0.5, 0.6667, 0.5216], ["Si", 0.5, 0.1667, 0.5216], ["Si", 0.6667, 0.5, 0.5216], ["Si", 0.8333, 0.8333, 0.5216], ["Si", 0.6667, 1.0, 0.5216], ["Si", 0.8333, 0.3333, 0.5216], ["Si", 0.0, 0.6667, 0.5216], ["Si", 0.0, 0.1667, 0.5216], ["C", 0.1667, 0.6667, 0.5069], ["C", 0.3333, 0.0, 0.5069], ["C", 0.1667, 0.1667, 0.5069], ["C", 0.3333, 0.5, 0.5069], ["C", 0.5, 0.8333, 0.5069], ["C", 0.5, 0.3333, 0.5069], ["C", 0.6667, 0.6667, 0.5069], ["C", 0.8333, 0.0, 0.5069], ["C", 0.6667, 0.1667, 0.5069], ["C", 0.8333, 0.5, 0.5069], ["C", 0.0, 0.8333, 0.5069], ["C", 0.0, 0.3333, 0.5069], ["Si", 0.1667, 0.6667, 0.4629], ["Si", 0.3333, 0.0, 0.4629], ["Si", 0.1667, 0.1667, 0.4629], ["Si", 0.3333, 0.5, 0.4629], ["Si", 0.5, 0.8333, 0.4629], ["Si", 0.5, 0.3333, 0.4629], ["Si", 0.6667, 0.6667, 0.4629], ["Si", 0.8333, 0.0, 0.4629], ["Si", 0.6667, 0.1667, 0.4629], ["Si", 0.8333, 0.5, 0.4629], ["Si", 0.0, 0.8333, 0.4629], ["Si", 0.0, 0.3333, 0.4629], ["C", 1.0, 0.5, 0.4484], ["C", 0.1667, 0.8333, 0.4484], ["C", 0.0, 0.0, 0.4484], ["C", 0.1667, 0.3333, 0.4484], ["C", 0.3333, 0.6667, 0.4484], ["C", 0.3333, 0.1667, 0.4484], ["C", 0.5, 0.5, 0.4484], ["C", 0.6667, 0.8333, 0.4484], ["C", 0.5, 1.0, 0.4484], ["C", 0.6667, 0.3333, 0.4484], ["C", 0.8333, 0.6667, 0.4484], ["C", 0.8333, 0.1667, 0.4484], ["Si", 1.0, 0.5, 0.4042], ["Si", 0.1667, 0.8333, 0.4042], ["Si", 0.0, 0.0, 0.4042], ["Si", 0.1667, 0.3333, 0.4042], ["Si", 0.3333, 0.6667, 0.4042], ["Si", 0.3333, 0.1667, 0.4042], ["Si", 0.5, 0.5, 0.4042], ["Si", 0.6667, 0.8333, 0.4042], ["Si", 0.5, 1.0, 0.4042], ["Si", 0.6667, 0.3333, 0.4042], ["Si", 0.8333, 0.6667, 0.4042], ["Si", 0.8333, 0.1667, 0.4042], ["C", 0.1667, 0.6667, 0.3895], ["C", 0.3333, 0.0, 0.3895], ["C", 0.1667, 0.1667, 0.3895], ["C", 0.3333, 0.5, 0.3895], ["C", 0.5, 0.8333, 0.3895], ["C", 0.5, 0.3333, 0.3895], ["C", 0.6667, 0.6667, 0.3895], ["C", 0.8333, 0.0, 0.3895], ["C", 0.6667, 0.1667, 0.3895], ["C", 0.8333, 0.5, 0.3895], ["C", 0.0, 0.8333, 0.3895], ["C", 0.0, 0.3333, 0.3895], ["H", 0.1667, 0.6667, 0.3645], ["H", 0.3333, 0.0, 0.3645], ["H", 0.1667, 0.1667, 0.3645], ["H", 0.3333, 0.5, 0.3645], ["H", 0.5, 0.8333, 0.3645], ["H", 0.5, 0.3333, 0.3645], ["H", 0.6667, 0.6667, 0.3645], ["H", 0.8333, 0.0, 0.3645], ["H", 0.6667, 0.1667, 0.3645], ["H", 0.8333, 0.5, 0.3645], ["H", 0.0, 0.8333, 0.3645], ["H", 0.0, 0.3333, 0.3645], ["Si", 0.9986, 0.5002, 0.9997], ["Si", 0.1694, 0.8357, 0.0001], ["Si", 0.0017, 0.0015, 0.0001], ["Si", 0.169, 0.3341, 0.0001], ["Si", 0.3341, 0.6702, 0.9997], ["Si", 0.3334, 0.1682, 1.0], ["Si", 0.4996, 0.4998, 0.0003], ["Si", 0.6672, 0.8346, 0.9997], ["Si", 0.5011, 0.0005, 0.0002], ["Si", 0.6674, 0.3336, 0.9986], ["Si", 0.8305, 0.6641, 0.9979], ["Si", 0.8331, 0.1653, 0.0006], ["C", 0.1665, 0.6674, 0.0139], ["C", 0.3354, 0.002, 0.0144], ["C", 0.1669, 0.167, 0.0151], ["C", 0.3337, 0.5026, 0.0142], ["C", 0.5008, 0.8344, 0.0148], ["C", 0.5001, 0.3338, 0.0143], ["C", 0.6664, 0.6671, 0.0141], ["C", 0.8346, 0.9997, 0.0147], ["C", 0.6671, 0.1664, 0.0142], ["C", 0.8337, 0.5009, 0.0142], ["C", 1.0, 0.8326, 0.0132], ["C", 0.0005, 0.3337, 0.0138], ["Si", 0.1664, 0.6667, 0.0584], ["Si", 0.334, 0.0006, 0.0586], ["Si", 0.1666, 0.1666, 0.0588], ["Si", 0.3334, 0.5006, 0.0585], ["Si", 0.5002, 0.8334, 0.0587], ["Si", 0.5, 0.3334, 0.0583], ["Si", 0.6666, 0.6665, 0.0583], ["Si", 0.8335, 0.9997, 0.0587], ["Si", 0.6665, 0.1665, 0.0584], ["Si", 0.8333, 0.5003, 0.0582], ["Si", 0.9997, 0.8327, 0.0581], ["Si", 0.9999, 0.3332, 0.0584], ["C", 0.1667, 0.5, 0.0733], ["C", 0.3333, 0.8333, 0.0733], ["C", 0.1667, 1.0, 0.0733], ["C", 0.3333, 0.3333, 0.0733], ["C", 0.5, 0.6667, 0.0733], ["C", 0.5, 0.1667, 0.0733], ["C", 0.6667, 0.5, 0.0733], ["C", 0.8333, 0.8333, 0.0733], ["C", 0.6667, 1.0, 0.0733], ["C", 0.8333, 0.3333, 0.0733], ["C", 0.0, 0.6667, 0.0733], ["C", 0.0, 0.1667, 0.0733], ["Si", 0.1667, 0.5, 0.1174], ["Si", 0.3333, 0.8333, 0.1174], ["Si", 0.1667, 1.0, 0.1174], ["Si", 0.3333, 0.3333, 0.1174], ["Si", 0.5, 0.6667, 0.1174], ["Si", 0.5, 0.1667, 0.1174], ["Si", 0.6667, 0.5, 0.1174], ["Si", 0.8333, 0.8333, 0.1174], ["Si", 0.6667, 1.0, 0.1174], ["Si", 0.8333, 0.3333, 0.1174], ["Si", 0.0, 0.6667, 0.1174], ["Si", 0.0, 0.1667, 0.1174], ["C", 0.1667, 0.6667, 0.1321], ["C", 0.3333, 0.0, 0.1321], ["C", 0.1667, 0.1667, 0.1321], ["C", 0.3333, 0.5, 0.1321], ["C", 0.5, 0.8333, 0.1321], ["C", 0.5, 0.3333, 0.1321], ["C", 0.6667, 0.6667, 0.1321], ["C", 0.8333, 0.0, 0.1321], ["C", 0.6667, 0.1667, 0.1321], ["C", 0.8333, 0.5, 0.1321], ["C", 0.0, 0.8333, 0.1321], ["C", 0.0, 0.3333, 0.1321], ["Si", 0.1667, 0.6667, 0.1762], ["Si", 0.3333, 0.0, 0.1762], ["Si", 0.1667, 0.1667, 0.1762], ["Si", 0.3333, 0.5, 0.1762], ["Si", 0.5, 0.8333, 0.1762], ["Si", 0.5, 0.3333, 0.1762], ["Si", 0.6667, 0.6667, 0.1762], ["Si", 0.8333, 0.0, 0.1762], ["Si", 0.6667, 0.1667, 0.1762], ["Si", 0.8333, 0.5, 0.1762], ["Si", 0.0, 0.8333, 0.1762], ["Si", 0.0, 0.3333, 0.1762], ["C", 1.0, 0.5, 0.1907], ["C", 0.1667, 0.8333, 0.1907], ["C", 0.0, 0.0, 0.1907], ["C", 0.1667, 0.3333, 0.1907], ["C", 0.3333, 0.6667, 0.1907], ["C", 0.3333, 0.1667, 0.1907], ["C", 0.5, 0.5, 0.1907], ["C", 0.6667, 0.8333, 0.1907], ["C", 0.5, 1.0, 0.1907], ["C", 0.6667, 0.3333, 0.1907], ["C", 0.8333, 0.6667, 0.1907], ["C", 0.8333, 0.1667, 0.1907], ["Si", 1.0, 0.5, 0.2349], ["Si", 0.1667, 0.8333, 0.2349], ["Si", 0.0, 0.0, 0.2349], ["Si", 0.1667, 0.3333, 0.2349], ["Si", 0.3333, 0.6667, 0.2349], ["Si", 0.3333, 0.1667, 0.2349], ["Si", 0.5, 0.5, 0.2349], ["Si", 0.6667, 0.8333, 0.2349], ["Si", 0.5, 1.0, 0.2349], ["Si", 0.6667, 0.3333, 0.2349], ["Si", 0.8333, 0.6667, 0.2349], ["Si", 0.8333, 0.1667, 0.2349], ["C", 0.1667, 0.6667, 0.2496], ["C", 0.3333, 0.0, 0.2496], ["C", 0.1667, 0.1667, 0.2496], ["C", 0.3333, 0.5, 0.2496], ["C", 0.5, 0.8333, 0.2496], ["C", 0.5, 0.3333, 0.2496], ["C", 0.6667, 0.6667, 0.2496], ["C", 0.8333, 0.0, 0.2496], ["C", 0.6667, 0.1667, 0.2496], ["C", 0.8333, 0.5, 0.2496], ["C", 0.0, 0.8333, 0.2496], ["C", 0.0, 0.3333, 0.2496], ["H", 0.1667, 0.6667, 0.2745], ["H", 0.3333, 0.0, 0.2745], ["H", 0.1667, 0.1667, 0.2745], ["H", 0.3333, 0.5, 0.2745], ["H", 0.5, 0.8333, 0.2745], ["H", 0.5, 0.3333, 0.2745], ["H", 0.6667, 0.6667, 0.2745], ["H", 0.8333, 0.0, 0.2745], ["H", 0.6667, 0.1667, 0.2745], ["H", 0.8333, 0.5, 0.2745], ["H", 0.0, 0.8333, 0.2745], ["H", 0.0, 0.3333, 0.2745], ["O", 0.2507, 0.5219, 0.8375], ["O", 0.9946, 0.1913, 0.8538], ["Mg", 0.7003, 0.4798, 0.9325], ["Ti", 0.3664, 0.3181, 0.7088], ["O", 0.1417, 0.2612, 0.8021], ["Mg", 0.493, 0.6644, 0.9364], ["O", 0.3195, 0.1666, 0.9618], ["Ti", 0.6573, 0.0405, 0.7645], ["O", 0.8549, 0.5068, 0.7291], ["O", 0.8245, 0.1085, 0.7861], ["O", 0.0227, 0.4096, 0.7951], ["Ti", 0.003, 0.6829, 0.7009], ["O", 0.3014, 0.4369, 0.7319], ["O", 0.9921, 0.5127, 0.6769], ["O", 0.6627, 0.897, 0.7316], ["O", 0.1801, 0.1798, 0.9136], ["O", 0.1721, 0.3504, 0.6784], ["O", 0.3535, 0.1702, 0.6784], ["O", 0.0092, 0.3357, 0.9043], ["Ti", 0.2556, 0.4669, 0.798], ["O", 0.5457, 0.8565, 0.7845], ["O", 0.8175, 0.6612, 0.96], ["O", 0.5023, 0.3499, 0.9087], ["O", 0.3398, 0.6694, 0.6774], ["O", 0.631, 0.4565, 0.8479], ["Mg", 0.5052, 0.1402, 0.7054], ["O", 0.6649, 0.7123, 0.9067], ["Ti", 0.0892, 0.9904, 0.7459], ["Ti", 0.9506, 0.2413, 0.8137], ["Ti", 0.0154, 0.5064, 0.9196], ["O", 0.1774, 0.6836, 0.9087], ["O", 0.9614, 0.6654, 0.7805], ["O", 0.9508, 0.7948, 0.7279], ["Mg", 0.0166, 0.1792, 0.7049], ["O", 0.9175, 0.0026, 0.7342], ["O", 0.5746, 0.112, 0.7937], ["O", 0.7341, 0.7377, 0.7857], ["Ti", 0.7857, 0.6084, 0.7581], ["Ti", 0.2048, 0.1333, 0.8211], ["O", 0.6681, 0.8409, 0.9613], ["O", 0.0202, 0.3741, 0.725], ["O", 0.1911, 0.8524, 0.9614], ["Ti", 0.4822, 0.3041, 0.8678], ["O", 0.8433, 0.3141, 0.8453], ["Mg", 0.1863, 0.3506, 0.8761], ["Mg", 0.8389, 0.8312, 0.9353], ["O", 0.3541, 0.1799, 0.7998], ["O", 0.4764, 0.4664, 0.6786], ["Ti", 0.3249, 0.8329, 0.9331], ["Ti", 0.6723, 0.6294, 0.8235], ["Ti", 0.292, 0.8116, 0.7554], ["Ti", 0.6489, 0.8402, 0.8834], ["Ti", 0.2446, 0.7001, 0.826], ["O", 0.1482, 0.6589, 0.7285], ["Ti", 0.0432, 0.8106, 0.8123], ["Ti", 0.8097, 0.8486, 0.7094], ["Mg", 0.0101, 0.5181, 0.7607], ["O", 0.8316, 0.1524, 0.9618], ["Ti", 0.2178, 0.5161, 0.7107], ["O", 0.6167, 0.7322, 0.8465], ["Mg", 0.1356, 0.8292, 0.8801], ["O", 0.1838, 0.1629, 0.7258], ["O", 0.2487, 0.6296, 0.7833], ["O", 0.861, 0.7008, 0.8351], ["O", 0.1467, 0.8159, 0.6764], ["O", 0.8663, 0.5097, 0.9012], ["O", 0.0015, 0.501, 0.9611], ["O", 0.3412, 0.6889, 0.9611], ["O", 0.4555, 0.5528, 0.7904], ["O", 0.502, 0.9914, 0.9608], ["O", 0.7024, 0.1719, 0.9078], ["Mg", 0.0082, 0.1811, 0.9365], ["O", 0.6803, 0.316, 0.6782], ["O", 0.8457, 0.6756, 0.677], ["O", 0.3987, 0.6986, 0.7334], ["O", 0.3339, 0.4773, 0.9097], ["O", 0.853, 0.1904, 0.6786], ["O", 0.2353, 0.8376, 0.7977], ["O", 0.3063, 0.2751, 0.8546], ["O", 0.4642, 0.9585, 0.7345], ["O", 0.1432, 0.9551, 0.8437], ["O", 0.6697, 0.334, 0.9617], ["O", 0.7092, 0.2002, 0.7337], ["Ti", 0.171, 0.0109, 0.9319], ["O", 0.6881, 0.0236, 0.854], ["Ti", 0.6712, 0.0359, 0.9351], ["Ti", 0.5369, 0.028, 0.8346], ["O", 0.6563, 0.8291, 0.6773], ["O", 0.0795, 0.6732, 0.8449], ["O", 0.5024, 0.9874, 0.6766], ["O", 0.6731, 0.4685, 0.7836], ["O", 0.481, 0.2829, 0.7325], ["Ti", 0.3406, 0.3467, 0.9338], ["Mg", 0.5311, 0.2648, 0.7762], ["Mg", 0.8518, 0.5124, 0.8536], ["O", 0.3934, 0.8457, 0.8465], ["O", 0.5021, 0.1473, 0.8568], ["O", 0.6723, 0.6667, 0.7314], ["O", 0.2195, 0.9258, 0.7429], ["O", 0.063, 0.9733, 0.7896], ["O", 0.302, 0.9683, 0.91], ["Ti", 0.5052, 0.8417, 0.7041], ["O", 0.9655, 0.9864, 0.6778], ["O", 0.021, 0.8741, 0.9107], ["O", 0.8063, 0.0022, 0.9073], ["Ti", 0.8338, 0.3329, 0.7061], ["Ti", 0.5658, 0.715, 0.7643], ["Ti", 0.84, 0.1973, 0.8762], ["O", 0.5107, 0.851, 0.9108], ["O", 0.4891, 0.4974, 0.9615], ["O", 0.1754, 0.3296, 0.962], ["O", 0.0038, 0.0039, 0.9611]]}, "definitions": "The barrier for holes is the channel's valence edge less the insulator's, and that for electrons is the insulator's conduction edge less the channel's. By our own rule, the glass's valence edge passes over one filled level for every 20 anions, which in oxides usually puts it 0.2 to 0.7 eV under the highest, and with nitrogen can put it further. Its conduction edge passes over up to as many empty levels that are spread over fewer than ten atoms.", "run_times": ["r²SCAN and HSE06 on the channel's crystal (8 atoms): 8 s on 16 vCPUs (Intel Xeon).", "melt, quench and vibrations of the glass with PET-MAD, 6 runs (108 atoms): 1,388 to 2,891 s each on 4 vCPUs (AMD EPYC, Intel Xeon).", "r²SCAN relaxation of the glass in the DFT code, 6 runs (108 atoms): 123 to 564 s each on 16 vCPUs (AMD EPYC).", "levels of the glass in the DFT code, once with HSE06 and twice with dielectric-dependent PBE0, 6 runs (108 atoms): 455 to 733 s each on 16 vCPUs (AMD EPYC, Intel Xeon).", "melt and quench of the insulator on the channel with PET-MAD, 10 runs (280 atoms): 852 to 2,344 s each on 16 vCPUs (AMD EPYC, Intel Xeon).", "r²SCAN relaxation of the stack in the DFT code, 10 runs (376 atoms): 196 to 450 s each on 16 vCPUs (AMD EPYC, Intel Xeon)."]}